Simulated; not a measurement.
{"guest": "F", "face": "Ir(211)", "about": "F in place of Ir, from the face inwards. That bears on whether it gathers at the face of a growing film of Ir, or is buried in it. The face was cut from the crystal with a = 3.86 Å. It has (111) terraces three atoms wide, between (100) steps.", "method": "Plane-wave PAW DFT in VASP 6.6.1, with its usual datasets at 450 eV. rev-vdW-DF2 made the structures, from the proposals of the learned potential PET-MAD. RPBE, BEEF-vdW and r²SCAN+rVV10 are single points on those, with all lengths scaled to each one's own lattice. The face is an ideal one, in a small cell with no other defect, and energies are electronic unless they say otherwise. The slab is Ir56, 10.1 Å thick with its lowest 16 atoms held, in a cell of 0.73 nm² by 23.7 Å. Its k-mesh is 3×3 for structures and 4×4 shifted for energies, which are extrapolated from a Gaussian smearing of 0.2 eV, and have a dipole correction. The slab's runs have no spin, and each state was tested for a magnet from one start in rev-vdW-DF2. Against rev-vdW-DF2's, lengths are +0.7% in RPBE, +0.6% in BEEF-vdW, -0.4% in r²SCAN+rVV10. The guest is counted from HF less ½ H2, in the gas, and the atom that it replaces from solid Ir.", "search": "One Ir atom was replaced in each of 4 of its planes. At each site, PET-MAD relaxed 32 starts up to 1.5 Å off the site, and DFT the lowest one or two that stayed within 2.4 Å of it and left the other atoms on theirs. Any structure in which whole planes of the film had slid was set aside, even if lower, since these values are for the unfaulted film. The guest may be lower between the atoms, on top of the face, or where a neighbour has filled the site, none of which is sought here, and nor is any barrier.", "known_errors": ["Our check against measurements, mostly quoted ones, had only lone atoms in pure metals, with no halogen and only two on a lattice site. It added the interstitials' zero-point energies. For the deepest H's energy against the enthalpy of solution in the bulk, in 14 cases (H), rev-vdW-DF2 was off by a mean 0.11 eV (24% of their mean size), and by 21% in the changes between them, which met our mark. The first figure is 42% in RPBE, 52% in BEEF-vdW and 23% in r²SCAN+rVV10. For the face's state against the deepest, beside the enthalpy of segregation, in 15 cases (C, S, Si and H), rev-vdW-DF2 was off by a mean 0.29 eV (23% of their mean size), and by 56% in the changes between them, which missed our mark. The first figure is 25% in RPBE, 25% in BEEF-vdW and 30% in r²SCAN+rVV10. Those on a lattice site were off by 0.70 eV (50%) and 0.75 eV (79%), against measurements that we had marked beforehand as weak.", "In random samples, the differences between a case's states and tops moved by a mean 0.01 eV (1% of their mean size) and at most 0.10 eV, in 174 cases, with two more k-points each way in rev-vdW-DF2. Lone atoms' formation energies then moved by a mean 0.01 eV (1% of their mean size) and at most 0.14 eV, in 171 cases. The Bader charges' grid wasn't tested.", "Our DFT code, a second code with its own datasets, differed on the energies between states and tops by a mean 0.02 eV (1% of their mean size) and at most 0.14 eV, in 122 cases, and in r²SCAN+rVV10 by a mean 0.02 eV (1% of their mean size) and at most 0.15 eV, in 122 cases. It didn't repeat the formation energies.", "On lattice sites, a larger slab moved those differences in rev-vdW-DF2 by a mean 0.11 eV (13% of their mean size) and at most 0.53 eV, in 18 cases, and the formation energies by a mean 0.09 eV (5% of their mean size) and at most 0.59 eV, in 20 cases.", "Between the atoms, a larger slab moved those differences in rev-vdW-DF2 by a mean 0.08 eV (4% of their mean size) and at most 0.37 eV, in 9 cases, and the formation energies by a mean 0.05 eV (4% of their mean size) and at most 0.20 eV, in 9 cases.", "With three times the starts, on the same potential, 1 of 119 states and 1 of 15 tops were new or over 0.05 eV lower."], "sites": [{"site_under_the_outermost_atoms_Å": 0.0, "the_guest_lies": "beside or over the vacancy, rather than in it", "formation_energy_eV": {"rev-vdW-DF2": 0.28, "RPBE": 0.48, "BEEF-vdW": 0.27, "r²SCAN+rVV10": 0.14, "range": "0.34 eV, 116% of their mean size", "signs": "agree"}, "energy_over_that_at_4.6_Å_eV": {"rev-vdW-DF2": -4.11, "RPBE": -4.17, "BEEF-vdW": -4.08, "r²SCAN+rVV10": -4.22, "range": "0.14 eV, 3% of their mean size", "signs": "agree"}, "in_rev-vdW-DF2": {"move_off_the_site_Å": 2.18, "height_over_the_clean_face's_outermost_atoms_Å": 0.92, "nearest_neighbours_Å": {"Ir": [2.16, 2.16]}, "bader_charge_e": -0.58, "largest_move_of_a_film_atom_Å": 0.14, "it_and_its_neighbours_Å": "F 0.00 0.00 0.92; Ir 0.75 1.20 -0.71; Ir -1.03 -0.98 -0.71"}}, {"site_under_the_outermost_atoms_Å": 0.7, "the_guest_lies": "beside or over the vacancy, rather than in it", "formation_energy_eV": {"rev-vdW-DF2": 1.82, "RPBE": 2.0, "BEEF-vdW": 1.69, "r²SCAN+rVV10": 1.72, "range": "0.31 eV, 17% of their mean size", "signs": "agree"}, "energy_over_that_at_4.6_Å_eV": {"rev-vdW-DF2": -2.57, "RPBE": -2.66, "BEEF-vdW": -2.65, "r²SCAN+rVV10": -2.64, "range": "0.09 eV, 3% of their mean size", "signs": "agree"}, "in_rev-vdW-DF2": {"move_off_the_site_Å": 1.76, "height_over_the_clean_face's_outermost_atoms_Å": 0.07, "nearest_neighbours_Å": {"Ir": [2.15, 2.15]}, "bader_charge_e": -0.59, "largest_move_of_a_film_atom_Å": 0.12, "it_and_its_neighbours_Å": "F 0.00 0.00 0.07; Ir 0.43 1.52 -1.40; Ir -1.40 -0.72 -1.40"}}, {"site_under_the_outermost_atoms_Å": 2.2, "the_guest_lies": "in the site", "formation_energy_eV": {"rev-vdW-DF2": 3.71, "RPBE": 4.03, "BEEF-vdW": 3.68, "r²SCAN+rVV10": 3.64, "range": "0.39 eV, 10% of their mean size", "signs": "agree"}, "energy_over_that_at_4.6_Å_eV": {"rev-vdW-DF2": -0.68, "RPBE": -0.63, "BEEF-vdW": -0.66, "r²SCAN+rVV10": -0.71, "range": "0.08 eV, 12% of their mean size", "signs": "agree"}, "in_rev-vdW-DF2": {"move_off_the_site_Å": 0.52, "height_over_the_clean_face's_outermost_atoms_Å": -2.73, "nearest_neighbours_Å": {"Ir": [2.34, 2.37, 2.38, 2.82, 2.82, 2.82, 2.82, 2.84, 2.84]}, "bader_charge_e": -0.64, "largest_move_of_a_film_atom_Å": 0.13, "it_and_its_neighbours_Å": "F 0.00 0.00 -2.73; Ir 1.61 -1.32 -3.79; Ir 0.74 1.23 -4.62; Ir -1.06 -0.98 -4.62; Ir 1.61 2.26 -2.25; Ir -1.02 2.61 -3.03; Ir -1.89 -2.03 -2.25; Ir -2.76 0.48 -3.03; Ir 2.46 -0.23 -1.33; Ir 0.72 -2.36 -1.33"}}, {"site_under_the_outermost_atoms_Å": 4.6, "the_guest_lies": "in the site", "formation_energy_eV": {"rev-vdW-DF2": 4.39, "RPBE": 4.66, "BEEF-vdW": 4.34, "r²SCAN+rVV10": 4.35, "range": "0.32 eV, 7% of their mean size", "signs": "agree"}, "in_rev-vdW-DF2": {"move_off_the_site_Å": 0.54, "height_over_the_clean_face's_outermost_atoms_Å": -4.05, "nearest_neighbours_Å": {"Ir": [2.28, 2.28, 2.52, 2.67, 2.67]}, "bader_charge_e": -0.63, "largest_move_of_a_film_atom_Å": 0.07, "it_and_its_neighbours_Å": "F 0.00 0.00 -4.05; Ir -0.85 -1.11 -2.25; Ir 0.92 1.06 -2.25; Ir -1.78 1.45 -3.02; Ir 0.89 -2.51 -3.79; Ir 2.64 -0.37 -3.79"}}], "doubts": ["Some of these results are doubtful; see the notes after them."], "notes_on_the_results": {"doubts": ["The state at 0.0 Å isn't the lowest that was found. A structure with the guest over 2.4 Å from the site lies 0.40 eV lower, in rev-vdW-DF2 on the structures' mesh, and such structures weren't sought for themselves.", "The state at 0.7 Å isn't the lowest that was found. A structure with the guest over 2.4 Å from the site lies 0.97 eV lower, in rev-vdW-DF2 on the structures' mesh, and such structures weren't sought for themselves."]}, "run_times": ["rev-vdW-DF2 single points on a crystal at several volumes in VASP (1 atoms): 359 s on 16 vCPUs (AMD EPYC).", "RPBE single points on a crystal at several volumes in VASP (1 atoms): 35 s on 16 vCPUs (AMD EPYC).", "BEEF-vdW single points on a crystal at several volumes in VASP (1 atoms): 226 s on 16 vCPUs (Intel Xeon).", "r²SCAN+rVV10 single points on a crystal at several volumes in VASP (1 atoms): 80 s on 16 vCPUs (AMD EPYC).", "a search with the learned potential PET-MAD, 5 runs (56 atoms): 47 to 112 s each on 16 vCPUs (AMD EPYC).", "rev-vdW-DF2 relaxation of a slab in VASP, with the learned potential PET-MAD choosing the steps, 10 runs (56 atoms): 702 to 1,977 s each on 16 vCPUs (AMD EPYC, Intel Xeon).", "rev-vdW-DF2 single point on a slab in VASP, with Bader's charges by critic2, 6 runs (56 atoms): 384 to 756 s each on 16 vCPUs (AMD EPYC, Intel Xeon).", "RPBE, BEEF-vdW and r²SCAN+rVV10 single points on a slab in VASP, 5 runs (56 atoms): 2,247 to 3,290 s each on 16 vCPUs (AMD EPYC).", "rev-vdW-DF2 test for spin in VASP, 5 runs (56 atoms): 1,330 to 2,310 s each on 16 vCPUs (AMD EPYC).", "rev-vdW-DF2 relaxation of a molecule, and its single points in four functionals, in VASP, 2 runs (2 atoms): 132 to 278 s each on 16 vCPUs (AMD EPYC, Intel Xeon)."]}